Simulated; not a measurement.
{"formula": "Fe2Pd8Te", "space_group": "C2/m", "property": "orbital make-up of the electronic states", "method": {"name": "r²SCAN, with Löwdin's projections of the states", "program": "our DFT code", "known_error": "In our tests on 61 crystals, our DFT code and VASP agreed within 0.05 eV on a centre and 1 point on a share nine times in ten, but another choice of orbitals often changes a share by 10 to 60% of itself, and typically moves a centre by 0.1 eV, or by 0.3 for an early metal's d and 0.7 for a metal's p."}, "notes": ["Our DFT code projects the states on free atoms' orbitals, made orthogonal by Löwdin's method, and our own script averages over energy, so counts and shares are approximate.", "A shell's centre is the mean energy of the middle 80% of its filled states, over all its element's atoms, and its marks are the means around their 10% and 90% points. Its count includes its share of the bonds, so a formally empty shell has one too.", "Energies are from the Fermi level, and states are counted down to −12 eV, or −17 for Te 5s and Te 5p. A shell may have gaps between its marks, so its centre is a mean and needn't be a level. Weight in a distant band can pull a mark far out, and the centre too.", "Densities of states are of both spins, and are converged to about 5%, except beside narrow peaks and in dips. Those at the Fermi level are averaged over about 0.1 eV, so beside a steep edge they take in its tail.", "The rest of the states lies in shells that aren't named, such as most elements' outer s, or in no orbital, as between the atoms. Most metals' empty p shells aren't projected on, so their neighbours' counts and shares take in part of that weight.", "These states are calculated without spin–orbit coupling, which would split Te 5p.", "The remaining notes are on the crystal's structure and ground state.", "r²SCAN can give a metal moments that are too large, or that the real one lacks, and can choose the wrong order."], "caution": "The crystal's structure or ground state is in some doubt; see the notes after the results.", "values": {"filled_shells": {"Fe 3d": {"electrons_per_atom": 6.3, "centre_eV": -4.06, "lower_mark_eV": -5.5, "upper_mark_eV": -1.3}, "Pd 4d": {"electrons_per_atom": 9.3, "centre_eV": -2.95, "lower_mark_eV": -5.0, "upper_mark_eV": -1.1}, "Te 5s": {"electrons_per_atom": 1.7, "centre_eV": -12.48, "lower_mark_eV": -13.4, "upper_mark_eV": -3.6}, "Te 5p": {"electrons_per_atom": 3.9, "centre_eV": -5.16, "lower_mark_eV": -6.8, "upper_mark_eV": -1.0}}, "states_at_the_fermi_level_per_eV_per_atom": 0.6, "mean_states_per_eV_per_atom_in_ranges_from_the_fermi_level": {"−1.5 to 0 eV": 0.99, "−0.3 to 0 eV": 0.54, "0 to 0.3 eV": 0.64, "0 to 1.5 eV": 0.73}, "shares_at_the_fermi_level_percent": {"Pd 4d": 45, "Fe 3d": 27, "Te 5p": 8, "Te 5s": 1, "the rest": 19}, "states_at_the_fermi_level_per_eV_per_atom_of_its_element": {"Fe 3d": 0.89, "Pd 4d": 0.37, "Te 5s": 0.089, "Te 5p": 0.54}}, "structure": {"cell": {"a": 13.947, "b": 4.048, "c": 6.178, "beta": 105.6}, "sites": [["Fe", "4i", 0.2798, 0, 0.3462], ["Pd", "4i", 0.1007, 0, 0.4685], ["Pd", "4i", 0.1802, 0, 0.9247], ["Pd", "4i", 0.3416, 0, 0.7724], ["Pd", "4i", 0.4558, 0, 0.2669], ["Te", "2a", 0, 0, 0]], "relaxed_in": "r²SCAN", "starting_structure": "a calculated one from the Alexandria database"}, "ground_state": {"method": "r²SCAN", "program": "our DFT code", "energy_above_hull_meV_per_atom": 39, "magnetic_order": "ferromagnetic", "kind_of_order_is_decided_in_this_method": false}, "notes_on_the_results": {"notes": ["Within 1.5 eV of the Fermi level the density of states, per eV and atom and averaged over about 0.1 eV, is highest (1.70) at −1.30 eV. Within 1.5 eV of the Fermi level it is lowest (0.43) at the upper end of that range.", "The remaining notes are on the crystal's structure and ground state.", "The magnetic order is undecided, since the lowest states are too close to rank with confidence."]}, "run_times": {"this_property": ["Our DFT code, r²SCAN single point with density of states (11 atoms, 486 k-points, 3,179-point k-mesh for the density of states, spin-polarised): 2.5 min on 16 vCPUs (AMD EPYC)."]}}